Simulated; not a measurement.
{"formula": "K3Ce2ThS6", "space_group": "C2/m", "property": "magnetic ground state among collinear orders", "method": {"name": "r²SCAN+rVV10", "program": "dft", "known_error": "On compounds of Ce, Yb and the actinides in our tests, it told rightly whether a magnet has a net moment or is an antiferromagnet in 29 of 41, and gave moments to 30 of 43 that have no magnetic order. Its competing phases and elements may have used any of our builds. Put on one zero, their energies agreed within 0.13 meV per atom in nine of ten, but about one magnetic run in fifty ended in another state."}, "notes": ["The moments are spins alone, and a site's is that within a sphere whose radius is about 0.4 of its atom's shortest bond.", "The values with spin–orbit coupling rest on a further run, with no atom moved and the spins started along c. All the others leave it out. A small change in Ce's spin doesn't show that the coupling matters little.", "r²SCAN leaves the 4f electron of trivalent Ce at the Fermi level, which can make an insulator a metal. A partly filled 4f shell has several states in r²SCAN, and a calculation can end in one that is up to 0.1 eV per atom above the lowest.", "r²SCAN+rVV10 can give a metal moments that are too large, or that the real one lacks, and can choose the wrong order.", "The moment on Ce is the spin alone, without the orbital moment, which opposes the spin and is usually larger."], "caution": "Some of these results are doubtful; see the notes after them.", "values": {"magnetic_order": "antiferromagnetic", "kind_of_order_is_decided_in_this_method": false, "net_moment_μB_per_formula_unit": 0.0, "site_moments_μB": {"Ce": [1.1, -1.1], "Th": [0.05, -0.05]}, "with_spin_orbit": {"sizes_of_spin_moments_μB": {"Ce": 1.08}}, "without_it_on_the_same_k_points": {"sizes_of_spin_moments_μB": {"Ce": 1.1}}, "list_of_orders": [{"order": "the ground state's order (spins opposed in none of the Ce–Ce pairs at 4.18 Å and all at 7.67 Å)", "energy_meV_per_magnetic_atom": -3.2}, {"order": "parallel spins", "energy_meV_per_magnetic_atom": 0}, {"order": "spins opposed in 1/3 of the Ce–Ce pairs at 4.18 Å and all at 7.67 Å", "energy_meV_per_magnetic_atom": 7.5}, {"order": "spins opposed in 1/3 of the Ce–Ce pairs at 4.18 Å and none at 7.67 Å", "energy_meV_per_magnetic_atom": 7.8}, {"order": "spins opposed in all of the Ce–Ce pairs at 4.18 Å and all at 7.67 Å", "energy_meV_per_magnetic_atom": 9.8}]}, "structure": {"cell": {"a": 7.247, "b": 12.552, "c": 7.666, "beta": 108.37}, "sites": [["K", "2a", 0, 0, 0], ["K", "4g", 0, 0.3311, 0], ["Ce", "4h", 0, 0.1665, 0.5], ["Th", "2d", 0, 0.5, 0.5], ["S", "4i", 0.2459, 0, 0.7133], ["S", "8j", 0.2338, 0.3373, 0.7132]], "relaxed_in": "r²SCAN+rVV10", "starting_structure": "a calculated one from the Alexandria database"}, "ground_state": {"method": "r²SCAN+rVV10", "program": "dft", "energy_above_hull_meV_per_atom": 22}, "notes_on_the_results": {"notes": ["By their coarse meshes of k-points, the list's energies can be several meV off.", "The magnetic order is undecided, since the lowest states are too close to rank with confidence. One of them has a net moment of 2.7 μB per formula unit, and the values are for another. Spins are parallel out to 7.25 Å, and opposed in all of the Ce–Ce pairs at 7.67 Å and in none at 8.37 Å. The spins form alternating (001) layers, 7.3 Å apart.", "This is the lowest state found from 14 collinear starts. The list's distances and energies, per Ce, are from rougher runs with fewer k-points, on the structure relaxed from parallel spins. With the full k-points, and relaxed only where that promised a gain, this state lies 3.4 meV per Ce below parallel spins. Relaxing this order promised next to no gain, so its structure is the one to which the parallel start relaxed. The list leaves out further states, from +7.9 up.", "The ground state's Fermi level lies about 0.3 eV above a gap of about 0.4 eV, with 2 electrons between them for every 24 atoms."]}}